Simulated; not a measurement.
{"formula": "RbCe2AgSe4", "space_group": "Cmcm", "property": "electric field gradients and quadrupole couplings", "method": {"name": "r²SCAN+rVV10", "program": "dft", "known_error": "In our tests on 74 crystals, none a known magnet or with a U, 83 quadrupole couplings lay typically 10% from the measured ones, but small ones can be far off, and in four salts with nearly degenerate d orbitals Fe's Mössbauer splittings were mostly 1.6 to 3 times too large."}, "notes": ["The gradients are for atoms at rest. Vzz is the tensor's principal value of largest size. A coupling is the size of eQVzz/h, for the isotope's tabulated quadrupole moment Q (Stone, IAEA, INDC(NDS)-0833, 2021). A site's number counts its element's sites in the structure's order.", "Spin–orbit coupling is left out, which can move the gradients at and beside Ce. In our tests it moved some heavy elements' by next to nothing, and Bi's in Bi₂Se₃ by over half.", "The gradients are those of the magnetic state, whose order, uneven filling of the orbitals or slight distortion can give a site a gradient or an asymmetry that the structure's symmetry forbids. Where it makes a site's atoms differ, the largest is given. An NQR line leaves out the hyperfine field of that order, which would split it.", "The remaining notes are on the crystal's structure and ground state.", "r²SCAN leaves the 4f electron of trivalent Ce at the Fermi level, which can make an insulator a metal. A partly filled 4f shell has several states in r²SCAN, and a calculation can end in one that is up to 0.1 eV per atom above the lowest.", "Beside the open 4f shell of trivalent Ce, Eu or Yb, the gap in r²SCAN+rVV10 usually opens at the 4f levels, and was 4 to 8 times too narrow in our tests on five oxides.", "r²SCAN+rVV10 can choose the wrong magnetic order, or give one to a crystal that really has none."], "caution": "Some of these results are doubtful; see the notes after them.", "values": {"sites": {"Rb": {"Vzz_1e21_V_per_m2": 1.0, "asymmetry": 0.11, "Vzz_axis": "along c", "isotope": "87Rb", "quadrupole_coupling_size_MHz": 3.23, "highest_NQR_line_MHz": 1.62}, "Ag": {"Vzz_1e21_V_per_m2": -3.52, "asymmetry": 0.72}, "Ce": {"Vzz_1e21_V_per_m2": null}, "Se1": {"Vzz_1e21_V_per_m2": 2.79, "asymmetry": 0.71}, "Se2": {"Vzz_1e21_V_per_m2": 10.3, "asymmetry": 0.87}, "Se3": {"Vzz_1e21_V_per_m2": 8.93, "asymmetry": 0.11}}}, "structure": {"cell": {"a": 4.349, "b": 14.51, "c": 14.949}, "sites": [["Rb", "4c", 0, 0.116, 0.25], ["Ag", "4c", 0, 0.8409, 0.25], ["Ce", "8f", 0, 0.3676, 0.0645], ["Se", "4a", 0, 0, 0], ["Se", "4c", 0, 0.4417, 0.25], ["Se", "8f", 0, 0.2647, 0.6067]], "relaxed_in": "r²SCAN+rVV10", "starting_structure": "a calculated one from the Alexandria database"}, "ground_state": {"method": "r²SCAN+rVV10", "program": "dft", "energy_above_hull_meV_per_atom": 0, "magnetic_order": "antiferromagnetic", "kind_of_order_is_decided_in_this_method": false}, "notes_on_the_results": {"notes": ["In 10²¹ V/m², Vzz comes out as +2.16 (asymmetry 0.02) at Ce. That isn't given as a value, since the f shell may be partly filled, and this calculation can't be relied on for which of its orbitals are filled.", "Where the asymmetry is near 1, Vzz's sign and axis say little.", "The remaining notes are on the crystal's structure and ground state.", "The magnetic order is undecided, since the lowest states are too close to rank with confidence.", "The gap depends on the order: in r²SCAN+rVV10 and on the same k-points, another state, with a net moment of 1.0 μB per formula unit, has a gap that is 0.12 eV narrower."]}, "run_times": {"this_property": ["r²SCAN+rVV10 single point with electric field gradients (16 atoms, 80 k-points, spin-polarised): 4.0 min on 16 vCPUs (Intel Xeon)."]}}